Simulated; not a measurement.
{"formula": "NiCu", "space_group": "P4/mmm", "property": "shifts of the vibrations at Γ with pressure", "method": {"name": "harmonic modes at Γ, from force constants by displacements in r²SCAN, in cells with 2% less and more volume, with the shape and atoms relaxed, in the same magnetic order", "program": "The DFT code, with our own scripts for the modes and their slopes", "known_error": "In our only test on a metal, Sb, the slope was nearly twice the measured one, while in 14 insulators without moments, half of 62 measured slopes, all under 10 cm⁻¹ per GPa, were met within 0.4."}, "notes": ["A Grüneisen parameter is −d ln ν/d ln V, and a slope is that times the frequency over the bulk modulus, both at zero pressure and 0 K.", "In our tests, two codes' Grüneisen parameters differed by up to 0.15 for lines above 170 cm⁻¹, and mostly by up to 0.4 for those from 90 to 150, and none under 90 was compared.", "The k-points can move a metal's low modes far: in our tests a denser mesh raised one by half in one metal, and made a large imaginary one real in another."], "caution": "Some of these results are doubtful; see the notes after them.", "structure": {"cell": {"a": 2.484, "c": 3.531}, "sites": [["Ni", "1a", 0, 0, 0], ["Cu", "1d", 0.5, 0.5, 0.5]], "relaxed_in": "r²SCAN", "starting_structure": "an ordered model of a disordered alloy, made by putting other elements into a structure from the Materials Project or the Crystallography Open Database and relaxing it with the learned potential PET-OMat"}, "values": {"highest_mode_slope_cm-1_per_GPa": 3.3, "highest_mode_gruneisen_parameter": 2.17, "least_gruneisen_parameter_of_modes_from_50_cm-1": 1.84, "modes": [{"frequency_cm-1": 203, "symmetry": "Eu", "allowed_in": "infrared", "gruneisen_parameter": 1.84, "slope_cm-1_per_GPa": 1.9, "kinetic_energy_and_motion": "Ni 52%, Cu 48%"}, {"frequency_cm-1": 290, "symmetry": "A2u", "allowed_in": "infrared", "gruneisen_parameter": 2.17, "slope_cm-1_per_GPa": 3.3, "kinetic_energy_and_motion": "Ni 52%, Cu 48%"}], "bulk_modulus_GPa": 192, "percent_change_of_axes_for_1_percent_of_volume": {"a": 0.34, "c": 0.32}}, "ground_state": {"method": "r²SCAN", "program": "dft", "energy_above_hull_meV_per_atom": 80, "magnetic_order": "ferromagnetic"}, "notes_on_the_results": {"notes": ["If it's really a metal, free electrons largely hide the infrared lines.", "A separate calculation of its harmonic spectrum, by frozen waves, found no imaginary mode at its own wavevectors.", "The remaining notes are on the crystal's structure and ground state.", "Another structure of this formula, one from the Materials Project in space group R-3m, lies 41 meV per atom below the crystal.", "DFT often gives a metal weak moments that the real one lacks, so this one's may not be real."]}, "run_times": {"this_property": ["r²SCAN relaxation in a fixed cell, 7 runs (2 atoms, 9,386 k-points, spin-polarised, 1 step): 9 to 11 s each on 16 vCPUs (AMD EPYC), summing to 69 s.", "r²SCAN finite-difference Γ-point phonons with their ground state, 3 runs (2 atoms, 8,788 k-points, spin-polarised): 62 to 66 s each on 16 vCPUs, summing to 3.2 min.", "Together these used 69 vCPU-minutes."]}}